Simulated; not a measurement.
{"formula": "RhPd", "space_group": "R-3m", "property": "relaxed structure and formation energy", "method": {"name": "r²SCAN", "program": "dft", "known_error": "On alloys and other crystals with few anions or none in our tests, it missed measured formation enthalpies by 0.05 eV per atom and volumes by 1.5% on average. Its competing phases and elements may have used any of our builds. Put on one zero, their energies agreed within 0.13 meV per atom in nine of ten, but about one magnetic run in fifty ended in another state."}, "notes": ["A learned potential took the relaxation's first steps, and DFT finished it. No distortion of lower symmetry was looked for, except any that an order of spins or orbitals brings, so the crystal may be unstable against one.", "The hull is built from a list of measured and predicted phases of these elements, in the same method. Most of those were relaxed by a learned potential and then loosely by DFT, which in a few left the potential's cell as it was.", "In our tests the cohesive energies of 22 transition metals missed by 0.4 eV per atom on average, and a compound carries its elements' errors in proportion.", "The states at the Fermi level are averaged over about 0.1 eV.", "The formation energy is relative to fcc Rh and fcc Pd (ferromagnetic in r²SCAN, unlike the real metal; the moments lower that metal by about 10 meV per Pd atom)."], "caution": "Some of these results are doubtful; see the notes after them.", "structure": {"cell": {"a": 2.729, "c": 26.623}, "sites": [["Rh", "6c", 0, 0, 0.1272], ["Pd", "6c", 0, 0, 0.3765]], "relaxed_in": "r²SCAN", "before_relaxation": {"source": "a calculated one from the Alexandria database", "space_group": "R-3m", "cell": {"a": 2.754, "c": 26.95}, "sites": [["Rh", "6c", 0, 0, 0.1269], ["Pd", "6c", 0, 0, 0.3763]]}}, "values": {"formation_energy_eV_per_atom": 0.044, "energy_above_hull_meV_per_atom": 44, "cohesive_energy_eV_per_atom": 4.73, "band_gap_eV": 0.0, "states_at_fermi_level_per_eV_per_atom": 1.75, "unenhanced_sommerfeld_coefficient_mJ_per_K2_per_mol_of_atoms": 4.12, "density_g_per_cm3": 12.14, "volume_Å3_per_atom": 14.31, "magnetic_order": "none", "list_of_orders": [{"order": "parallel spins (0.4 μB on Rh and 0.2 μB on Pd)", "energy_meV_per_magnetic_atom": -3.9}, {"order": "no moments", "energy_meV_per_magnetic_atom": 0}], "dimensions_of_bonding": 3, "is_polar": false, "nearest_neighbours_Å": {"Rh–Rh": 2.63, "Pd–Pd": 2.73}, "neighbours": {"Rh": "9 Rh (3 at 2.63 and 6 at 2.73 Å) and 3 Pd at 2.74 Å [cuboctahedron]", "Pd": "9 Pd (6 at 2.73 and 3 at 2.79 Å) and 3 Rh at 2.74 Å [cuboctahedron]"}, "lowest_mixture_of_other_formulas": [{"formula": "Pd", "share_of_atoms": 0.5}, {"formula": "Rh", "share_of_atoms": 0.5}], "energy_above_that_mixture_meV_per_atom": 44}, "notes_on_the_results": {"notes": ["Learned potentials relaxed some other structures of this formula and put them higher, and DFT didn't calculate them, so one may still be lower.", "The relaxed crystal is itself among the listed phases, one from Alexandria.", "This is the lowest state found from 19 collinear starts. The list's distances and energies, per Rh, are from rougher runs with fewer k-points, on the structure relaxed from parallel spins. With the two compared states relaxed and with the full k-points, the lowest of them loses its moments."]}, "run_times": {"relaxation_and_ground_state": ["The learned potential PET-MAD, first guess at the structure, which DFT may not use (4 atoms): 11 s on 4 vCPUs (Intel Xeon).", "r²SCAN single point, 22 runs: from 4 s (4 atoms, 675 k-points, light settings) to 29 s (8 atoms, 392 k-points, spin-polarised, light settings) on 4 vCPUs, summing to 4.5 min.", "r²SCAN single point, 5 runs (8 atoms, 392 k-points, spin-polarised, light settings): 7 to 11 s each on 16 vCPUs (AMD EPYC), summing to 43 s.", "r²SCAN relaxation, 6 runs (4 atoms, 784 k-points, spin-polarised): from 13 s to 22 s (both of those: 4 steps) on 4 vCPUs (Intel Xeon), summing to 97 s.", "r²SCAN relaxation (4 atoms, 3,456 k-points, 4 steps): 10 s on 16 vCPUs (AMD EPYC).", "r²SCAN single point, 2 runs (4 atoms, 675 k-points, spin-polarised, light settings): 20 to 31 s each on 4 vCPUs.", "r²SCAN single point with band energies (4 atoms, 784 k-points, bands at 338 k-points): 8 s on 4 vCPUs (AMD EPYC 9R45).", "Together these used 43 vCPU-minutes."]}}